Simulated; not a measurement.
{"material": "amorphous SiO₂/largely crystalline HfO₂ with an oxide layer of 75% Lu and 25% La", "family": "dipole layers between amorphous silica and largely crystalline hafnia", "design": {"dopant": "La", "codopant": "Lu", "share": 75}, "added_cations_1e14_per_cm2": {"La": 1.81, "Lu": 5.44}, "method": "Learned potentials made this structure. NEP89 quenched the two films, and PET-MAD relaxed them, and then, with every mass set to 25 u, melted the middle of the stack at 5000 K, held it at 3200 K for 4.5 ps, cooled it to 1400 K in 9 ps and then to 100 K, and relaxed it. r²SCAN at 500 eV (PAW, Γ point, dipole correction) then relaxed it for up to 12 steps, towards 0.12 eV/Å. Atoms tagged 0 stayed where the potentials put them, and those tagged 2 moved as one body. The undoped stacks' and crystalline oxides' values were calculated beforehand in the DFT code, with the same PAW files. A threshold shift is the vacuum step of a blank, which is the same stack with a layer of HfO₂, less this stack's.", "check_against_measurements": "This method missed its check: for six elements, differences between mean shifts were 0.32 V off, where 0.25 was allowed and predicting no change gives 0.44. That supports a large change's direction, and not its size. The other quantities are unchecked. No measured shift was compared for Lu.", "limits": "There is no silicon channel, gate metal or fixed charge, and the layer was put at the interface by hand. The potentials have no explicit long-range electrostatics. PET-MAD's energies favour large dipoles more than r²SCAN's do, so it probably exaggerates differences between layers. The slab's free faces can set its gap. The melt's height is fixed by an assumed volume for each oxide, which the added thickness mostly repeats.", "note": "This is one small glass. Its step scatters from glass to glass by 0.6 to 1.2 V, depending on the layer, so only the mean of many is a prediction. A state's shares are as the DFT code divides it among the atoms, and another division would give other shares.", "zero_of_the_shifts": "The blank only adds HfO₂ to HfO₂, which should shift nothing, yet its vacuum step lies 0.26 ± 0.05 V from that of the stack with no layer, for an unknown cause. So the zero of these shifts is unsure by about that much, and those from the blank were mostly more negative than the measured ones.", "threshold_shift_of_all_cells_V": {"mean": -0.294, "standard_error": 0.073, "cells": 128, "mean_from_the_stack_with_no_layer": -0.029}, "r2SCAN": {"vacuum_step_hafnia_less_silica_eV": -1.63, "slab_gap_eV": 4.007, "highest_filled_state_shares": {"Si": 0.03, "O": 0.93, "Hf": 0.0, "Lu": 0.03, "La": 0.0}, "lowest_empty_state_shares": {"Si": 0.03, "O": 0.54, "Hf": 0.21, "Lu": 0.06, "La": 0.16}, "threshold_shift_V": 1.009, "largest_force_left_eV_per_angstrom": 0.109, "dopants": {"La": {"effective_coordination_number": 4.11, "oxygen_bond_angstrom": 2.359, "share_of_its_oxygens_on_Si": 0.78, "share_of_its_oxygens_on_Hf": 0.33}, "Lu": {"effective_coordination_number": 4.71, "oxygen_bond_angstrom": 2.168, "share_of_its_oxygens_on_Si": 0.61, "share_of_its_oxygens_on_Hf": 0.5}}, "Si_O_Si_bridges": 37, "oxygens_on_one_Si": 22, "O_O_bonds": 0}, "structure_from_the_learned_potentials": {"cell_angstrom": [10.5, 10.5, 30.0], "elements": "Si O O Si Si O O O O Si O O O Si O Si O Si O O O O Si O Si Si Si Si O O Si O O O Si Si Si Si O O O O Si O O O Si O O O O O O O O Si O O O O O O O O O Si O Si O Si O Si O O O Hf O O Hf O Hf Hf Hf O O Hf Hf O Hf O O O Hf O Hf O O O O O Hf Hf O O Hf O Hf O O O O O O Hf Hf O O Hf O O O O O Hf O Hf O O O Hf O Hf O O O Hf Hf O O Hf O O O O O O Lu Lu O O Lu La O O O La Lu Lu O O O O O Lu", "tags": "01111010111010101101110001110011001101001000010100111111110111100010000121221121212121122221121111212221221111211112212212112222221221121211212111111111111111111111", "positions_angstrom": [[6.169, 8.598, 8.869], [0.155, 9.419, 12.67], [10.081, 3.258, 9.76], [10.48, 8.414, 11.45], [7.478, 8.656, 13.834], [3.147, 6.063, 7.11], [2.526, 5.077, 11.217], [7.966, 6.501, 6.367], [1.24, 7.34, 11.751], [9.31, 6.504, 14.85], [8.822, 6.928, 16.366], [3.481, 0.656, 8.53], [6.424, 5.927, 12.031], [1.668, 5.991, 7.8], [2.65, 9.294, 13.669], [1.436, 3.488, 6.501], [6.62, 8.257, 15.169], [1.474, 10.288, 13.212], [7.749, 8.847, 9.061], [9.796, 2.562, 14.988], [5.485, 1.005, 10.526], [0.427, 6.775, 15.03], [9.06, 3.06, 6.847], [9.16, 4.525, 7.491], [2.323, 1.757, 8.718], [9.58, 4.112, 11.002], [6.49, 4.368, 11.542], [1.391, 6.06, 10.695], [2.502, 4.258, 5.488], [5.231, 5.897, 5.71], [9.033, 8.063, 9.604], [4.148, 1.459, 14.767], [0.892, 1.212, 9.239], [1.892, 6.64, 9.28], [5.635, 7.361, 11.78], [7.147, 1.954, 17.228], [6.396, 6.218, 6.854], [3.614, 6.348, 16.369], [6.425, 4.864, 7.791], [9.197, 1.808, 7.88], [10.096, 3.463, 12.365], [5.918, 7.503, 7.71], [6.14, 3.351, 7.214], [2.119, 2.193, 7.165], [5.834, 2.175, 8.284], [2.929, 2.844, 9.826], [3.899, 4.96, 6.137], [5.593, 7.908, 10.24], [10.445, 3.09, 5.906], [4.702, 3.563, 6.465], [2.073, 3.59, 20.84], [5.034, 4.14, 10.79], [10.398, 5.501, 10.759], [3.254, 3.206, 12.631], [7.946, 4.261, 10.811], [3.469, 3.721, 11.097], [6.544, 3.091, 12.595], [8.821, 1.061, 10.437], [7.493, 2.953, 6.332], [6.49, 8.558, 12.549], [8.969, 7.774, 11.241], [10.481, 8.858, 9.847], [3.568, 0.955, 18.799], [9.209, 6.753, 8.698], [0.376, 6.528, 6.88], [5.028, 0.92, 8.948], [7.923, 10.239, 13.862], [9.854, 1.72, 9.362], [5.696, 10.062, 8.448], [9.309, 6.097, 7.25], [1.32, 4.409, 7.861], [8.819, 3.676, 15.603], [7.291, 10.226, 22.694], [5.059, 6.086, 17.191], [2.037, 2.49, 24.46], [5.541, 3.862, 22.985], [3.851, 3.851, 18.79], [3.461, 5.312, 15.113], [3.793, 6.446, 24.087], [0.912, 0.61, 14.518], [2.041, 3.86, 22.987], [5.266, 10.236, 19.015], [9.04, 9.112, 22.987], [9.126, 1.004, 20.517], [5.544, 5.3, 24.511], [9.139, 10.102, 18.858], [0.253, 7.378, 20.434], [7.289, 7.7, 22.503], [0.293, 6.447, 24.087], [0.288, 7.699, 22.503], [9.041, 7.742, 24.46], [5.534, 6.296, 20.21], [2.027, 10.152, 19.373], [5.542, 0.05, 24.51], [0.258, 7.497, 17.065], [7.244, 0.258, 19.241], [7.329, 5.802, 18.495], [8.86, 3.525, 20.729], [2.038, 7.74, 24.462], [0.533, 8.627, 18.829], [2.04, 9.111, 22.989], [7.292, 6.447, 24.086], [3.786, 7.699, 22.504], [5.677, 8.86, 20.678], [0.291, 1.198, 24.085], [0.291, 10.225, 22.697], [0.304, 2.155, 20.398], [2.279, 6.352, 17.333], [1.925, 8.864, 20.936], [9.175, 4.218, 17.048], [0.287, 2.449, 22.501], [5.382, 1.134, 20.605], [7.276, 2.96, 15.861], [9.071, 4.695, 19.001], [7.383, 7.458, 20.358], [9.041, 0.05, 24.511], [3.784, 2.449, 22.501], [7.29, 1.934, 20.477], [0.292, 4.976, 22.698], [2.042, 0.049, 24.511], [3.578, 8.946, 18.856], [5.538, 2.492, 24.456], [2.043, 1.083, 20.793], [5.648, 4.702, 19.062], [2.044, 5.299, 24.512], [3.791, 1.198, 24.085], [9.038, 2.492, 24.456], [3.791, 4.975, 22.697], [5.538, 7.741, 24.459], [9.041, 3.863, 22.985], [7.116, 3.006, 18.582], [7.292, 1.198, 24.083], [3.79, 10.225, 22.697], [9.068, 8.832, 20.765], [10.475, 6.153, 18.576], [5.54, 9.113, 22.986], [3.715, 2.332, 20.355], [7.286, 2.451, 22.5], [5.64, 3.623, 20.772], [6.838, 7.416, 17.078], [9.042, 5.3, 24.511], [7.954, 8.287, 18.56], [7.292, 4.978, 22.695], [1.976, 6.321, 20.371], [3.55, 7.798, 15.627], [8.7, 7.574, 13.812], [1.904, 4.826, 18.939], [9.486, 0.402, 15.354], [9.976, 9.324, 16.708], [1.697, 0.962, 12.163], [7.168, 1.124, 11.666], [4.887, 3.364, 14.436], [4.213, 7.181, 12.456], [8.513, 1.052, 17.208], [8.767, 4.993, 14.59], [4.606, 9.942, 15.488], [1.149, 2.544, 13.359], [3.767, 7.533, 20.4], [5.775, 1.13, 17.163], [0.401, 0.723, 18.801], [8.991, 6.217, 20.572], [5.702, 8.953, 17.455], [0.267, 3.518, 18.955], [2.635, 7.177, 13.724]]}, "structure_after_r2SCAN": {"cell_angstrom": [10.5, 10.5, 30.0], "elements": "Si O O Si Si O O O O Si O O O Si O Si O Si O O O O Si O Si Si Si Si O O Si O O O Si Si Si Si O O O O Si O O O Si O O O O O O O O Si O O O O O O O O O Si O Si O Si O Si O O O Hf O O Hf O Hf Hf Hf O O Hf Hf O Hf O O O Hf O Hf O O O O O Hf Hf O O Hf O Hf O O O O O O Hf Hf O O Hf O O O O O Hf O Hf O O O Hf O Hf O O O Hf Hf O O Hf O O O O O O Lu Lu O O Lu La O O O La Lu Lu O O O O O Lu", "tags": "01111010111010101101110001110011001101001000010100111111110111100010000121221121212121122221121111212221221111211112212212112222221221121211212111111111111111111111", "positions_angstrom": [[6.169, 8.598, 8.869], [0.149, 9.607, 12.495], [10.05, 3.271, 9.756], [10.482, 8.516, 11.359], [7.387, 8.981, 13.729], [3.147, 6.063, 7.11], [2.452, 5.098, 11.214], [7.966, 6.501, 6.367], [1.206, 7.419, 11.702], [9.237, 6.872, 14.787], [8.734, 7.343, 16.285], [3.481, 0.656, 8.53], [6.379, 6.04, 12.027], [1.668, 5.991, 7.8], [2.578, 9.584, 13.564], [1.436, 3.488, 6.501], [6.553, 8.71, 15.102], [1.388, 10.54, 13.064], [7.749, 8.847, 9.061], [9.764, 2.958, 15.02], [5.461, 1.052, 10.527], [0.356, 7.102, 14.947], [9.06, 3.06, 6.847], [9.16, 4.525, 7.491], [2.323, 1.757, 8.718], [9.517, 4.156, 10.963], [6.439, 4.496, 11.495], [1.343, 6.1, 10.685], [2.502, 4.258, 5.488], [5.231, 5.897, 5.71], [9.037, 8.077, 9.57], [3.817, 1.827, 14.828], [0.892, 1.212, 9.239], [1.892, 6.64, 9.28], [5.582, 7.467, 11.763], [7.006, 2.374, 17.136], [6.396, 6.218, 6.854], [3.523, 6.718, 16.288], [6.425, 4.864, 7.791], [9.197, 1.808, 7.88], [9.961, 3.519, 12.355], [5.918, 7.503, 7.71], [6.14, 3.351, 7.214], [2.119, 2.193, 7.165], [5.834, 2.175, 8.284], [2.934, 2.889, 9.783], [3.899, 4.96, 6.137], [5.544, 7.926, 10.21], [10.445, 3.09, 5.906], [4.702, 3.563, 6.465], [1.906, 4.128, 20.746], [5.009, 4.277, 10.696], [10.354, 5.539, 10.756], [3.312, 3.326, 12.572], [7.883, 4.324, 10.748], [3.467, 3.8, 11.026], [6.461, 3.27, 12.594], [8.827, 1.06, 10.425], [7.493, 2.953, 6.332], [6.414, 8.71, 12.473], [8.994, 7.827, 11.209], [10.477, 8.897, 9.75], [3.393, 1.498, 18.679], [9.209, 6.753, 8.698], [0.376, 6.528, 6.88], [5.028, 0.92, 8.948], [7.789, 10.582, 13.65], [9.854, 1.72, 9.362], [5.696, 10.062, 8.448], [9.309, 6.097, 7.25], [1.32, 4.409, 7.861], [8.73, 4.072, 15.54], [7.118, 10.782, 22.581], [4.97, 6.481, 17.086], [1.864, 3.047, 24.347], [5.368, 4.418, 22.872], [3.694, 4.366, 18.698], [3.354, 5.65, 15.056], [3.62, 7.002, 23.974], [0.745, 0.872, 14.329], [1.867, 4.417, 22.874], [5.091, 10.766, 18.874], [8.867, 9.668, 22.874], [8.945, 1.541, 20.443], [5.37, 5.856, 24.398], [8.958, 10.625, 18.84], [0.099, 7.919, 20.325], [7.116, 8.256, 22.39], [0.12, 7.003, 23.974], [0.115, 8.255, 22.39], [8.867, 8.298, 24.347], [5.364, 6.821, 20.085], [1.848, 10.694, 19.247], [5.369, 0.606, 24.397], [0.166, 7.966, 16.944], [7.063, 0.766, 19.18], [7.194, 6.306, 18.434], [8.683, 4.064, 20.614], [1.864, 8.296, 24.349], [0.352, 9.15, 18.708], [1.867, 9.667, 22.876], [7.119, 7.003, 23.973], [3.612, 8.255, 22.391], [5.508, 9.39, 20.562], [0.118, 1.754, 23.972], [0.117, 10.781, 22.584], [0.132, 2.681, 20.299], [2.199, 6.788, 17.254], [1.754, 9.423, 20.815], [8.982, 4.675, 16.982], [0.114, 3.005, 22.388], [5.193, 1.655, 20.49], [7.186, 3.33, 15.742], [8.943, 5.23, 18.907], [7.216, 7.983, 20.254], [8.867, 0.606, 24.398], [3.611, 3.005, 22.388], [7.097, 2.46, 20.381], [0.119, 5.532, 22.584], [1.868, 0.605, 24.398], [3.39, 9.477, 18.705], [5.365, 3.048, 24.343], [1.876, 1.622, 20.675], [5.496, 5.213, 18.95], [1.87, 5.855, 24.399], [3.618, 1.754, 23.972], [8.865, 3.048, 24.343], [3.618, 5.531, 22.584], [5.365, 8.298, 24.346], [8.868, 4.419, 22.872], [6.918, 3.453, 18.452], [7.118, 1.754, 23.97], [3.617, 10.781, 22.584], [8.895, 9.381, 20.675], [10.354, 6.66, 18.495], [5.367, 9.669, 22.873], [3.545, 2.859, 20.242], [7.113, 3.007, 22.387], [5.487, 4.149, 20.666], [6.742, 7.882, 17.0], [8.869, 5.856, 24.398], [7.86, 8.79, 18.452], [7.118, 5.534, 22.582], [1.822, 6.873, 20.283], [3.482, 8.147, 15.522], [8.64, 7.957, 13.755], [1.755, 5.342, 18.878], [9.334, 0.814, 15.223], [9.97, 9.736, 16.441], [1.675, 1.228, 12.048], [7.17, 1.304, 11.648], [4.764, 3.659, 14.399], [4.155, 7.309, 12.433], [8.343, 1.429, 17.114], [8.68, 5.369, 14.502], [4.434, 10.296, 15.367], [1.155, 2.785, 13.302], [3.613, 8.076, 20.279], [5.632, 1.555, 17.05], [0.204, 1.248, 18.712], [8.837, 6.772, 20.483], [5.562, 9.372, 17.395], [0.121, 4.03, 18.852], [2.537, 7.45, 13.659]]}, "run_times": ["melt and quench of 2 cells with the learned potential PET-MAD, 64 runs (164 atoms): 2,063 to 4,478 s each on 4 vCPUs (AMD EPYC, Intel Xeon).", "r²SCAN relaxation, 128 runs (164 atoms): 134 to 1,118 s each on 16 vCPUs (AMD EPYC, Intel Xeon).", "HSE06 single point, 4 runs (164 atoms): 460 to 933 s each on 16 vCPUs (AMD EPYC, Intel Xeon)."]}